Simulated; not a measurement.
{"material": "amorphous SiO₂/largely crystalline HfO₂ with an oxide layer of 75% Tm and 25% In", "family": "dipole layers between amorphous silica and largely crystalline hafnia", "design": {"dopant": "Tm", "codopant": "In", "share": 25}, "added_cations_1e14_per_cm2": {"In": 1.81, "Tm": 5.44}, "method": "Learned potentials made this structure. NEP89 quenched the two films, and PET-MAD relaxed them, and then, with every mass set to 25 u, melted the middle of the stack at 5000 K, held it at 3200 K for 4.5 ps, cooled it to 1400 K in 9 ps and then to 100 K, and relaxed it. r²SCAN in our DFT code at 500 eV (PAW, Γ point, dipole correction) then relaxed it for up to 12 steps, towards 0.12 eV/Å. Atoms tagged 0 stayed where the potentials put them, and those tagged 2 moved as one body. The undoped stacks' and crystalline oxides' values were calculated beforehand in our DFT code, with the same PAW files. A threshold shift is the vacuum step of a blank, which is the same stack with a layer of HfO₂, less this stack's. The learned potential is poor for open 4f shells, so it melted Lu in place of Tm, and only the DFT relaxation tells the two apart. There Tm is trivalent, with its 4f electrons held in the core, so their levels are left out of the gap.", "check_against_measurements": "This method missed its check: for six elements, differences between mean shifts were 0.32 V off, where 0.25 was allowed and predicting no change gives 0.44. That supports a large change's direction, and not its size. The other quantities are unchecked. No measured shift was compared for In. No measured shift was compared for Tm.", "limits": "There is no silicon channel, gate metal or fixed charge, and the layer was put at the interface by hand. The potentials have no explicit long-range electrostatics. PET-MAD's energies favour large dipoles more than r²SCAN's do, so it probably exaggerates differences between layers. The slab's free faces can set its gap. The melt's height is fixed by an assumed volume for each oxide, which the added thickness mostly repeats.", "note": "This is one small glass. Its step scatters from glass to glass by 0.6 to 1.2 V, depending on the layer, so only the mean of many is a prediction. A state's shares are as our DFT code divides it among the atoms, and another division would give other shares.", "caution": "Some of these results are doubtful; see the notes after them.", "zero_of_the_shifts": "The blank only adds HfO₂ to HfO₂, which should shift nothing, yet its vacuum step lies 0.26 ± 0.05 V from that of the stack with no layer, for an unknown cause. So the zero of these shifts is unsure by about that much, and those from the blank were mostly more negative than the measured ones. This layer's mean shift is negative from the blank and positive from the stack with no layer, so the calculation doesn't show which way it moves a threshold.", "threshold_shift_of_all_cells_V": {"mean": -0.171, "standard_error": 0.075, "cells": 128, "mean_from_the_stack_with_no_layer": 0.094}, "r2SCAN": {"vacuum_step_hafnia_less_silica_eV": -2.358, "slab_gap_eV": 1.914, "highest_filled_state_shares": {"O": 0.94, "Si": 0.04, "Hf": 0.0, "Tm": 0.0, "In": 0.02}, "lowest_empty_state_shares": {"O": 0.49, "Si": 0.02, "Hf": 0.02, "Tm": 0.02, "In": 0.45}, "threshold_shift_V": 1.591, "largest_force_left_eV_per_angstrom": 0.527, "dopants": {"In": {"effective_coordination_number": 3.64, "oxygen_bond_angstrom": 2.099, "share_of_its_oxygens_on_Si": 0.57, "share_of_its_oxygens_on_Hf": 0.29}, "Tm": {"effective_coordination_number": 5.57, "oxygen_bond_angstrom": 2.23, "share_of_its_oxygens_on_Si": 0.35, "share_of_its_oxygens_on_Hf": 0.69}}, "Si_O_Si_bridges": 42, "oxygens_on_one_Si": 12, "O_O_bonds": 0}, "structure_from_the_learned_potentials": {"cell_angstrom": [10.5, 10.5, 29.0], "elements": "O Si Si O O Si Si O O Si O O O O O O Si Si O O O O O Si O O O O O Si O O Si Si Si O O O O O Si O Si O O Si O Si O O O O O O Si Si Si O Si O Si O O O O O Si Si Si O O O O O Hf O O O O O Hf O Hf O Hf O O O O Hf O O O O O Hf O Hf Hf O Hf O O Hf Hf O O O O Hf O O Hf O O Hf Hf O Hf Hf O Hf Hf O O O Hf O O O O Hf O Hf O O Hf Hf O O O O O O O O O Tm O Tm O Tm O Tm Tm O O O O O In O Tm In", "tags": "10001001011011011111001100001111101001110010110010011001110010110010011122221221212122121122222112222121121211221221121211111121211221122211111111111111111111111111", "positions_angstrom": [[0.572, 1.675, 10.384], [0.858, 0.258, 6.64], [0.683, 7.931, 6.292], [0.767, 7.976, 7.922], [8.504, 2.481, 10.698], [5.648, 7.048, 6.547], [1.409, 3.101, 6.705], [2.955, 2.208, 13.843], [6.904, 7.275, 5.494], [4.799, 1.607, 10.806], [1.29, 5.747, 12.695], [8.52, 2.298, 8.168], [6.965, 9.416, 9.607], [3.629, 7.536, 15.271], [2.857, 6.079, 8.012], [2.71, 8.632, 9.259], [2.211, 2.572, 15.223], [8.531, 9.307, 10.213], [6.578, 6.076, 11.458], [2.026, 6.392, 10.388], [10.346, 3.455, 6.447], [1.143, 9.414, 5.758], [8.54, 3.119, 17.976], [10.178, 5.528, 12.948], [4.306, 6.373, 5.891], [8.108, 4.556, 6.946], [7.948, 8.412, 7.579], [8.141, 2.042, 5.694], [9.633, 6.682, 13.934], [7.454, 2.494, 9.451], [9.216, 5.501, 11.647], [1.887, 3.846, 10.874], [5.008, 6.488, 11.599], [8.178, 8.204, 5.958], [4.918, 8.1, 14.421], [1.36, 10.481, 8.163], [1.685, 6.778, 5.764], [3.355, 1.899, 10.036], [9.685, 9.37, 9.122], [3.874, 5.352, 11.98], [8.206, 0.493, 6.248], [6.148, 6.028, 7.695], [9.662, 1.453, 11.213], [6.993, 0.261, 7.343], [6.594, 4.668, 16.068], [2.302, 5.269, 11.501], [1.627, 2.932, 8.292], [8.802, 3.104, 6.771], [8.461, 7.956, 11.138], [5.395, 8.51, 7.276], [6.852, 3.969, 9.197], [4.934, 7.565, 12.864], [4.519, 7.028, 10.131], [9.749, 0.4, 6.762], [2.838, 5.842, 6.418], [1.857, 2.566, 9.861], [8.091, 6.398, 10.886], [4.539, 9.711, 14.437], [6.639, 9.308, 8.011], [1.596, 1.596, 6.072], [9.929, 2.595, 14.072], [2.412, 4.269, 6.132], [1.075, 8.142, 16.168], [8.849, 0.041, 11.227], [9.667, 7.594, 5.769], [8.064, 9.692, 5.253], [3.052, 7.063, 9.328], [0.899, 9.18, 9.013], [7.376, 5.182, 8.263], [8.236, 6.085, 9.298], [10.074, 1.669, 12.761], [8.6, 0.978, 16.734], [4.587, 6.498, 21.935], [4.257, 8.248, 23.746], [3.108, 9.998, 23.32], [7.065, 4.748, 23.7], [8.534, 9.428, 18.424], [9.51, 8.251, 23.743], [7.108, 10.002, 21.741], [0.575, 3.004, 18.182], [0.444, 1.248, 22.214], [3.229, 4.751, 19.838], [5.701, 4.747, 22.222], [5.969, 1.278, 20.139], [3.111, 2.998, 23.318], [1.813, 4.754, 23.696], [0.597, 2.147, 15.144], [7.114, 6.492, 21.739], [5.915, 10.096, 17.989], [7.137, 10.15, 19.667], [4.584, 2.998, 21.927], [4.583, 10.001, 21.936], [9.835, 6.502, 21.93], [1.812, 1.248, 23.686], [9.509, 4.754, 23.747], [2.011, 9.962, 19.52], [3.218, 1.132, 19.505], [8.364, 6.498, 23.323], [5.699, 1.25, 22.225], [9.507, 1.244, 23.742], [8.362, 2.999, 23.328], [5.972, 1.356, 15.706], [1.859, 3.002, 21.734], [2.1, 3.001, 19.581], [4.315, 1.276, 17.765], [7.114, 2.999, 21.742], [1.54, 9.47, 13.67], [9.835, 3.002, 21.938], [0.722, 1.196, 20.068], [9.876, 1.314, 18.294], [9.828, 9.998, 21.925], [7.068, 8.248, 23.692], [9.873, 4.752, 18.344], [1.859, 9.995, 21.733], [1.863, 6.498, 21.734], [7.245, 2.945, 19.633], [7.283, 6.37, 19.68], [4.253, 1.253, 23.746], [7.642, 6.349, 16.332], [3.111, 6.497, 23.321], [2.354, 4.119, 15.685], [7.361, 2.754, 16.247], [2.117, 6.421, 19.61], [0.833, 6.294, 17.955], [0.701, 4.79, 20.073], [0.612, 10.161, 17.948], [0.45, 4.752, 22.219], [3.34, 9.782, 17.698], [1.816, 8.25, 23.69], [8.757, 6.785, 18.349], [0.603, 8.24, 19.835], [8.362, 9.998, 23.322], [7.065, 1.252, 23.701], [10.199, 8.253, 17.834], [6.21, 8.24, 20.04], [4.255, 4.744, 23.741], [0.448, 8.252, 22.215], [5.697, 8.25, 22.222], [8.481, 1.265, 19.752], [8.479, 4.714, 19.857], [5.976, 4.755, 19.995], [5.972, 2.735, 18.011], [8.423, 2.536, 14.616], [6.318, 7.88, 15.284], [6.235, 6.549, 17.921], [3.19, 8.225, 19.829], [4.354, 0.2, 11.688], [4.796, 1.332, 13.732], [10.179, 4.124, 13.691], [2.172, 6.164, 16.147], [2.934, 1.341, 16.177], [4.672, 8.201, 18.331], [0.882, 9.333, 10.706], [7.346, 9.888, 16.379], [4.739, 4.678, 18.191], [6.083, 1.593, 9.741], [5.296, 2.462, 12.061], [8.926, 8.373, 16.02], [3.418, 3.066, 17.998], [3.448, 6.42, 17.849], [2.578, 9.69, 11.591], [9.233, 5.209, 16.462], [2.611, 9.653, 15.589], [10.416, 8.45, 14.389]]}, "structure_after_r2SCAN": {"cell_angstrom": [10.5, 10.5, 29.0], "elements": "O Si Si O O Si Si O O Si O O O O O O Si Si O O O O O Si O O O O O Si O O Si Si Si O O O O O Si O Si O O Si O Si O O O O O O Si Si Si O Si O Si O O O O O Si Si Si O O O O O Hf O O O O O Hf O Hf O Hf O O O O Hf O O O O O Hf O Hf Hf O Hf O O Hf Hf O O O O Hf O O Hf O O Hf Hf O Hf Hf O Hf Hf O O O Hf O O O O Hf O Hf O O Hf Hf O O O O O O O O O Tm O Tm O Tm O Tm Tm O O O O O In O Tm In", "tags": "10001001011011011111001100001111101001110010110010011001110010110010011122221221212122121122222112222121121211221221121211111121211221122211111111111111111111111111", "positions_angstrom": [[0.59, 1.682, 10.384], [0.858, 0.258, 6.64], [0.683, 7.931, 6.292], [0.767, 7.976, 7.922], [8.515, 2.468, 10.7], [5.648, 7.048, 6.547], [1.409, 3.101, 6.705], [2.861, 2.654, 13.482], [6.904, 7.275, 5.494], [4.813, 1.593, 10.605], [1.619, 5.729, 12.698], [8.52, 2.298, 8.168], [6.97, 9.388, 9.61], [3.458, 7.659, 14.989], [2.857, 6.079, 8.012], [2.86, 8.632, 9.246], [2.303, 2.728, 14.972], [8.544, 9.322, 10.18], [6.707, 6.161, 11.513], [2.226, 6.413, 10.425], [10.346, 3.455, 6.447], [1.143, 9.414, 5.758], [8.153, 3.011, 17.585], [10.478, 5.524, 12.861], [4.306, 6.373, 5.891], [8.108, 4.556, 6.946], [7.948, 8.412, 7.579], [8.141, 2.042, 5.694], [10.198, 6.604, 14.029], [7.472, 2.497, 9.439], [9.392, 5.625, 11.661], [1.997, 3.848, 10.798], [5.117, 6.479, 11.43], [8.178, 8.204, 5.958], [4.728, 8.151, 14.094], [1.36, 10.481, 8.163], [1.685, 6.778, 5.764], [3.354, 1.827, 9.87], [9.695, 9.424, 9.1], [4.116, 5.26, 11.847], [8.206, 0.493, 6.248], [6.148, 6.028, 7.695], [9.678, 1.428, 11.193], [6.993, 0.261, 7.343], [6.013, 4.654, 15.535], [2.535, 5.206, 11.45], [1.627, 2.932, 8.292], [8.802, 3.104, 6.771], [8.554, 7.99, 11.134], [5.395, 8.51, 7.276], [6.852, 3.969, 9.197], [4.713, 7.699, 12.516], [4.696, 6.935, 9.932], [9.749, 0.4, 6.762], [2.838, 5.842, 6.418], [1.882, 2.544, 9.832], [8.211, 6.429, 10.88], [4.594, 9.779, 14.267], [6.639, 9.308, 8.011], [1.596, 1.596, 6.072], [10.076, 2.613, 13.918], [2.412, 4.269, 6.132], [0.904, 8.332, 15.845], [8.851, 0.023, 11.23], [9.667, 7.594, 5.769], [8.064, 9.692, 5.253], [3.17, 7.053, 9.28], [0.899, 9.18, 9.013], [7.376, 5.182, 8.263], [8.271, 6.063, 9.304], [10.109, 1.517, 12.75], [8.287, 0.914, 16.26], [4.065, 6.439, 21.411], [3.734, 8.189, 23.222], [2.586, 9.939, 22.796], [6.543, 4.689, 23.176], [8.398, 9.518, 18.202], [8.988, 8.192, 23.22], [6.586, 9.942, 21.217], [0.12, 2.96, 17.726], [-0.078, 1.189, 21.69], [2.691, 4.725, 19.236], [5.179, 4.688, 21.698], [5.39, 1.178, 19.514], [2.589, 2.939, 22.794], [1.291, 4.694, 23.172], [0.712, 2.205, 15.029], [6.592, 6.433, 21.215], [5.671, 10.013, 17.361], [6.762, 10.067, 19.117], [4.062, 2.939, 21.403], [4.06, 9.942, 21.412], [9.313, 6.443, 21.407], [1.29, 1.189, 23.162], [8.987, 4.694, 23.223], [1.576, 9.916, 19.082], [2.725, 1.074, 19.33], [7.842, 6.44, 22.8], [5.177, 1.191, 21.701], [8.985, 1.185, 23.218], [7.84, 2.94, 22.805], [6.141, 1.492, 14.868], [1.337, 2.943, 21.21], [1.599, 2.948, 19.127], [4.078, 1.185, 17.767], [6.592, 2.94, 21.218], [1.579, 9.526, 13.361], [9.313, 2.943, 21.414], [0.201, 1.137, 19.611], [9.386, 1.181, 17.902], [9.306, 9.939, 21.401], [6.546, 8.189, 23.168], [9.44, 4.676, 17.861], [1.337, 9.936, 21.209], [1.341, 6.439, 21.21], [6.753, 2.955, 19.095], [6.752, 6.306, 19.149], [3.731, 1.194, 23.222], [7.064, 6.268, 15.924], [2.589, 6.438, 22.798], [2.534, 4.228, 15.618], [7.218, 2.942, 15.736], [1.608, 6.407, 19.046], [0.299, 6.246, 17.339], [0.182, 4.784, 19.574], [0.292, 10.18, 17.489], [-0.072, 4.693, 21.695], [3.031, 9.883, 17.422], [1.293, 8.191, 23.167], [8.185, 6.863, 17.764], [0.165, 8.157, 19.322], [7.84, 9.939, 22.798], [6.543, 1.194, 23.177], [9.81, 8.282, 17.311], [5.749, 8.195, 19.494], [3.733, 4.685, 23.217], [-0.074, 8.193, 21.692], [5.175, 8.19, 21.698], [7.919, 1.259, 19.347], [7.98, 4.708, 19.315], [5.443, 4.693, 19.428], [5.593, 2.712, 17.424], [8.578, 2.808, 14.363], [6.157, 7.791, 14.807], [5.668, 6.435, 17.415], [2.744, 8.156, 19.348], [4.404, 0.194, 11.496], [4.602, 1.461, 13.428], [10.532, 4.028, 13.366], [1.74, 6.28, 15.507], [3.152, 1.414, 15.638], [4.214, 8.123, 17.816], [0.942, 9.255, 10.664], [6.877, 10.072, 15.532], [4.126, 4.591, 17.44], [6.127, 1.546, 9.6], [5.236, 2.558, 11.788], [8.707, 8.65, 15.46], [3.009, 2.832, 17.714], [2.91, 6.463, 17.332], [2.767, 9.473, 11.367], [8.553, 4.98, 16.027], [2.471, 9.813, 15.289], [10.297, 8.704, 14.027]]}, "notes_on_the_results": {"known_limit": "Where our DFT code holds a lanthanide's 4f shell in the core, it uses pslibrary's PAW files with an added f projector. That projector was set by agreement with VASP, so a repeat in VASP isn't wholly independent. "}, "run_times": ["melt and quench of 2 cells with the learned potential PET-MAD, 64 runs (164 atoms): 2,062 to 6,628 s each on 4 vCPUs (AMD EPYC, Intel Xeon).", "r²SCAN relaxation in our DFT code, 128 runs (164 atoms): 166 to 1,168 s each on 16 vCPUs (AMD EPYC, Intel Xeon).", "HSE06 single point in our DFT code, 4 runs (164 atoms): 522 to 1,091 s each on 16 vCPUs (AMD EPYC, Intel Xeon)."]}